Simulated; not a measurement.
{"formula": "YCuO2", "space_group": "R-3m", "property": "Raman spectrum", "method": {"name": "harmonic modes at Γ, from force constants, Born charges and Raman tensors by perturbation theory in r²SCAN, with Placzek's formula for a powder's areas at 532 nm and 300 K, off resonance", "program": "The DFT code, with our own scripts for the modes, their symmetries and their areas", "known_error": "In our tests on 40 insulators, half of 110 measured Raman lines were met within 1.4%, and nine in ten within 7%; the line of largest area was the one that is measured strongest in 8 of 10 crystals (whose spectra we took from memory), and no efficiency was set against a measured one."}, "notes": ["Strongest means of largest area. Widths aren't calculated, and a narrow line may stand taller.", "Only a few kinds of bond are examined in naming a mode's motion, so it may also stretch others.", "The remaining notes are on the crystal's structure and ground state.", "r²SCAN binds monovalent Cu in oxides too weakly against divalent Cu and the metal, by about 0.1 eV for each Cu atom in our test against measurement. So it makes Cu₂O unstable against CuO and Cu, though the real one is stable.", "r²SCAN puts Cu's and Ag's filled d levels too high, so such a compound's gap is typically 0.8 to 1.5 eV too narrow, and can close."], "caution": "Some of these results are doubtful; see the notes after them.", "structure": {"cell": {"a": 3.533, "c": 17}, "sites": [["Y", "3a", 0, 0, 0], ["Cu", "3b", 0, 0, 0.5], ["O", "6c", 0, 0, 0.3936]], "relaxed_in": "r²SCAN", "starting_structure": "a calculated one from the Materials Project"}, "values": {"lines_allowed_by_symmetry": 2, "strongest_line_cm-1": 372, "strongest_line_percent_of_area": 72, "strongest_line_efficiency_1e-9_per_cm_per_sr": 83, "total_efficiency_1e-9_per_cm_per_sr": 120, "lines": [{"frequency_cm-1": 372, "symmetry": "Eg", "area_percent_of_strongest": 100, "kinetic_energy_and_motion": "O 100%; turns CuO₂ groups"}, {"frequency_cm-1": 679, "symmetry": "A1g", "area_percent_of_strongest": 40, "kinetic_energy_and_motion": "O 100%; stretches Cu–O symmetrically"}], "optical_modes_by_where_symmetry_allows_them": {"Raman": "A1g + Eg", "infrared": "2A2u + 2Eu"}, "mean_electronic_permittivity": 4.63}, "ground_state": {"method": "r²SCAN", "program": "dft", "energy_above_hull_meV_per_atom": 21, "magnetic_order": "none"}, "notes_on_the_results": {"notes": ["With a least direct gap of only 2.95 eV in r²SCAN, the Raman strengths are rough, and in our test a gap of 1.2 eV gave ZnO the wrong strongest line. They grow fast as a gap narrows, so any error in the gap shows in them, and a laser of 2.33 eV that is near the real gap, or above it, gives other strengths, by resonance.", "A separate calculation of its harmonic spectrum, by frozen waves, found no imaginary mode at its own wavevectors."]}, "run_times": {"this_property": ["r²SCAN DFPT Γ-point phonons, permittivity and Born charges with their ground state (4 atoms, 256 k-points, further k-points of its own for the field's response): 19 s on 4 vCPUs (AMD EPYC).", "r²SCAN DFPT Raman tensors and χ⁽²⁾ with their ground state (4 atoms, 7×7×7 k-mesh, further k-points of its own for the field's response): 17 s on 16 vCPUs (AMD EPYC).", "Together these used 5.8 vCPU-minutes."]}}